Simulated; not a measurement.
{"formula": "CaBi2Cu2O4Se2", "space_group": "I4/mmm", "property": "orbital make-up of the electronic states", "method": {"name": "r²SCAN+rVV10, with Löwdin's projections of the states", "program": "our DFT code", "known_error": "In our tests on 61 crystals, our DFT code and VASP agreed within 0.05 eV on a centre and 1 point on a share nine times in ten, but another choice of orbitals often changes a share by 10 to 60% of itself, and typically moves a centre by 0.1 eV, or by 0.3 for an early metal's d and 0.7 for a metal's p."}, "notes": ["Our DFT code projects the states on free atoms' orbitals, made orthogonal by Löwdin's method, and our own script averages over energy, so counts and shares are approximate.", "A shell's centre is the mean energy of the middle 80% of its filled states, over all its element's atoms, and its marks are the means around their 10% and 90% points. Its count includes its share of the bonds, so a formally empty shell has one too.", "What a shell has below the lowest energy that is counted, as in the 2s bands of N, O and F, is left out, so its count can be short.", "Energies are from the Fermi level, and states are counted down to −12 eV, or −17 for Bi 6s. A shell may have gaps between its marks, so its centre is a mean and needn't be a level. Weight in a distant band can pull a mark far out, and the centre too.", "Densities of states are of both spins, and are converged to about 5%, except beside narrow peaks and in dips. Those at the Fermi level are averaged over about 0.1 eV, so beside a steep edge they take in its tail.", "The rest of the states lies in shells that aren't named, such as most elements' outer s, or in no orbital, as between the atoms. Most metals' empty p shells aren't projected on, so their neighbours' counts and shares take in part of that weight.", "The empty d shell of Ca is projected on for the shares, and not for the counts.", "The d shell of Ca is wide enough to take in part of the neighbours' states, so its weight at the Fermi level can be too high.", "These states are calculated without spin–orbit coupling, which would split Bi 6p and Se 4p.", "The remaining notes are on the crystal's structure and ground state.", "r²SCAN binds monovalent Cu in oxides too weakly against divalent Cu and the metal, by about 0.1 eV for each Cu atom in our test against measurement. So it makes Cu₂O unstable against CuO and Cu, though the real one is stable."], "values": {"filled_shells": {"Bi 6s": {"electrons_per_atom": 1.6, "centre_eV": -8.35, "lower_mark_eV": -10.1, "upper_mark_eV": -1.6}, "Bi 6p": {"electrons_per_atom": 1.5, "centre_eV": -3.28, "lower_mark_eV": -5.0, "upper_mark_eV": -1.0}, "Cu 3d": {"electrons_per_atom": 9.6, "centre_eV": -2.61, "lower_mark_eV": -4.0, "upper_mark_eV": -1.0}, "O 2p": {"electrons_per_atom": 5.0, "centre_eV": -2.08, "lower_mark_eV": -4.8, "upper_mark_eV": -0.5}, "Se 4p": {"electrons_per_atom": 4.7, "centre_eV": -3.1, "lower_mark_eV": -5.3, "upper_mark_eV": -0.4}}, "states_at_the_fermi_level_per_eV_per_atom": 0.46, "mean_states_per_eV_per_atom_in_ranges_from_the_fermi_level": {"−1.5 to 0 eV": 0.91, "−0.3 to 0 eV": 0.67, "0 to 0.3 eV": 0.32, "0 to 1.5 eV": 0.12}, "shares_at_the_fermi_level_percent": {"O 2p": 36, "Se 4p": 34, "Cu 3d": 19, "Bi 6s": 5, "Bi 6p": 3, "Ca 3d": 1, "the rest": 3}, "states_at_the_fermi_level_per_eV_per_atom_of_its_element": {"Ca 3d": 0.042, "Bi 6s": 0.13, "Bi 6p": 0.073, "Cu 3d": 0.47, "O 2p": 0.46, "Se 4p": 0.85}}, "structure": {"cell": {"a": 3.839, "c": 25.707}, "sites": [["Ca", "2a", 0, 0, 0], ["Bi", "4e", 0, 0, 0.4038], ["Cu", "4d", 0, 0.5, 0.25], ["O", "8g", 0, 0.5, 0.0571], ["Se", "4e", 0, 0, 0.1921]], "relaxed_in": "r²SCAN+rVV10", "starting_structure": "a calculated one from the Alexandria database"}, "ground_state": {"method": "r²SCAN+rVV10", "program": "our DFT code", "energy_above_hull_meV_per_atom": 53, "magnetic_order": "none"}, "notes_on_the_results": {"notes": ["Within 1.5 eV of the Fermi level the density of states, per eV and atom and averaged over about 0.1 eV, is highest (1.19) at −1.15 eV. Within 1.5 eV of the Fermi level it is lowest (0.000) at +1.35 eV."]}, "run_times": {"this_property": ["Our DFT code, r²SCAN+rVV10 single point with density of states, 2 runs (11 atoms, 9×9×9 k-mesh, 17×17×17 k-mesh for the density of states): 27 to 41 s each on 16 vCPUs (AMD EPYC).", "Of these, the runs added for the analysis of the shells (methods run: r²SCAN+rVV10) used 7.2 vCPU-minutes.", "Of these, the runs added for the analysis of the Fermi level (methods run: r²SCAN+rVV10) used 11 vCPU-minutes.", "A calculation may also rest on runs that weren't added for it."]}}